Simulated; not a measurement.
{"formula": "LaAs", "space_group": "Fm-3m", "property": "surface energy and work function", "of": {"face": "(1 1 0)", "termination": "LaAs, with LaAs at 2.18 Å beneath it as cut"}, "method": {"name": "r²SCAN+rVV10 on a slab", "program": "dft", "known_error": "In our r²SCAN tests, work functions were 0.2 eV too low on average and up to 0.7 (37 faces of 16 crystals), and five elements' mean surface energies within 21% of measurement; compounds' are untested."}, "notes": ["The surface stress is rough: in our test on one face of a metal, it went from 0.8 to 1.9 N/m with the mesh and the thickness.", "The cut breaks 14.8 La–As (3.09 Å) bonds per nm², for the two new faces together.", "The slab is bare and stoichiometric. A learned potential (PET-OMat) chose its cut and starting positions, from which r²SCAN+rVV10 relaxed it. A reconstruction may have been missed, and no other thickness was tried."], "caution": "The crystal's structure or ground state is in some doubt; see the notes after the results.", "values": {"surface_energy_J_per_m2": 1.38, "work_function_eV": 3.41, "tensile_surface_stress_averaged_over_directions_N_per_m": 0.9, "outer_atoms_move_out_from_slab_middle_A": {"La": -0.15, "As": -0.06}}, "structure": {"cell": {"a": 6.176}, "sites": [["La", "4a", 0, 0, 0], ["As", "4b", 0.5, 0.5, 0.5]], "relaxed_in": "r²SCAN+rVV10", "starting_structure": "a measured one from the Crystallography Open Database", "slab": {"atoms": 14, "thickness_A": 15.3, "surface_cell": {"a": 4.37, "b": 6.18, "gamma": 90.0}}}, "ground_state": {"method": "r²SCAN+rVV10", "program": "dft", "energy_above_hull_meV_per_atom": 0, "magnetic_order": "none"}, "notes_on_the_results": {"notes": ["Another cut of this face gives 1.13 J/m².", "The remaining notes are on the crystal's structure and ground state.", "The ground state's bands, in r²SCAN+rVV10, touch or overlap only slightly, and that functional can close a real gap."]}, "run_times": {"this_property": ["The learned potential PET-OMat, first guess at the structure, which DFT may not use (2 atoms): 7 s on 4 vCPUs (Intel Xeon).", "The learned potential PET-OMat, screening and relaxations of candidate slabs, 3 runs (at most 112 atoms): from 18 s (1 face) to 24 s (8 faces) on 16 vCPUs, summing to 63 s.", "r²SCAN+rVV10 relaxation in a fixed cell (10 atoms, 81 k-points, cell with vacuum, 4 steps): 24 s on 4 vCPUs (Intel Xeon 6975P-C).", "r²SCAN+rVV10 single point, 2 runs: 15 s (10 atoms, 169 k-points, cell with vacuum) and 24 s (2 atoms, 3,549 k-points) on 4 vCPUs.", "r²SCAN+rVV10 relaxation in a fixed cell, 4 runs (cell with vacuum): from 17 s (14 atoms, 54 k-points, 4 steps) to 39 s (28 atoms, 30 k-points, 4 steps) on 16 vCPUs (AMD EPYC), summing to 1.8 min.", "r²SCAN+rVV10 single point, 4 runs (cell with vacuum): from 16 s (14 atoms, 117 k-points) to 48 s (28 atoms, 63 k-points) on 16 vCPUs (AMD EPYC), summing to 1.9 min.", "r²SCAN+rVV10 single point, 3 runs: from 49 s (2 atoms, 3,510 k-points) to 76 s (4 atoms, 1,976 k-points) on 4 vCPUs (AMD EPYC), summing to 3.2 min.", "r²SCAN+rVV10 single point with band energies, 3 runs (cell with vacuum): from 36 s (16 atoms, 104 k-points, bands at 26 k-points) to 69 s (28 atoms, 63 k-points, bands at 16 k-points) on 16 vCPUs (AMD EPYC), summing to 2.4 min.", "Together these used 2.2 vCPU-hours.", "These runs were for 5 cuts of its faces together."]}}